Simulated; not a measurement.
{"formula": "Co3O4", "space_group": "Fd-3m", "property": "magnetic ground state among collinear orders", "method": {"name": "r²SCAN+U (U = 2.3 eV on Co)", "program": "dft", "known_error": "On oxides and halides with a U in our tests, it told rightly whether a magnet has a net moment or is an antiferromagnet in 158 of 184, missed measured ordered moments by 0.3 μB on average, and gave an order to 10 of 11 that really have none."}, "notes": ["The moments are spins alone, and a site's is that within a sphere whose radius is about 0.4 of its atom's shortest bond.", "A label such as Co1 counts that element's sites, in the structure's order.", "In our tests on oxides, the gap in r²SCAN with a U missed measured ones by 0.5 eV on average, and was about as often too wide as too narrow."], "caution": "Some of these results are doubtful; see the notes after them.", "structure": {"origin_choice": 2, "cell": {"a": 8.084}, "sites": [["Co", "8a", 0.125, 0.125, 0.125], ["Co", "16d", 0.5, 0.5, 0.5], ["O", "32e", 0.2639, 0.2639, 0.2639]], "relaxed_in": "r²SCAN+U (U = 2.3 eV on Co)", "starting_structure": "a measured one from the Crystallography Open Database"}, "values": {"magnetic_order": "antiferromagnetic", "kind_of_order_is_decided_in_this_method": true, "net_moment_μB_per_formula_unit": 0.0, "site_moments_μB": {"Co1": [2.45, -2.45], "O": [0.04, -0.04]}, "list_of_orders": [{"order": "the ground state's order (spins opposed in 3/4 of the Co1–Co1 pairs at 3.50 Å)", "energy_meV_per_magnetic_atom": -16.4}, {"order": "spins opposed in half of the Co1–Co1 pairs at 3.50 Å", "energy_meV_per_magnetic_atom": -12.0}, {"order": "spins opposed in all of the Co1–Co1 pairs at 3.50 Å", "energy_meV_per_magnetic_atom": -8.4}, {"order": "spins opposed in 1/4 of the Co1–Co1 pairs at 3.50 Å", "energy_meV_per_magnetic_atom": -0.8}, {"order": "parallel spins", "energy_meV_per_magnetic_atom": 0}]}, "measured": ["The measured magnetic order is antiferromagnetic, at low temperature (quoted by Kuklin et al., Molecules, 2022).", "The measured ordered moment of its Co atoms is 3.26 μB, for Co²⁺ on the tetrahedral site, at 4.2 K, by neutron diffraction (quoted by Roy et al., arXiv:1308.5238, 2013).", "A real order can be non-collinear, or repeat over a longer distance than any of the few arrangements that are calculated.", "An ordered moment that is measured by neutrons includes the orbital part, and in an antiferromagnet is lowered by zero-point fluctuations of the spins, while a calculated one is the spin within a sphere."], "ground_state": {"method": "r²SCAN+U", "program": "dft", "energy_above_hull_meV_per_atom": 0}, "notes_on_the_results": {"notes": ["By their coarse meshes of k-points, the list's energies can be several meV off.", "Spins are opposed in 3/4 of the Co1–Co1 pairs at 3.50 Å. The spins form (111) layers 1.2 to 3.5 Å apart, two up and two down.", "This is the lowest state found from 11 collinear starts. The list's distances and energies, per magnetic atom, are from rougher runs with fewer k-points, on the structure relaxed from parallel spins. With the two compared states relaxed and with the full k-points, this state lies 16.7 meV per magnetic atom below parallel spins. The list leaves out the state without moments, which lies at +3594. The atoms that count as magnetic here are 1/3 of the Co.", "The electrons with a U may settle in several states, and this is the lowest that a search found in this cell. A run that starts from free atoms' orbitals, with high parallel spins, ends instead in a metal. Before DFT's relaxation, which may have begun from a structure that a learned potential had relaxed, that lies 340 meV per atom above the lowest state that a search of the orbitals finds."]}}